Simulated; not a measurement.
{"formula": "KNpO2(NO3)3", "space_group": "C2/c", "property": "band gap", "method": {"name": "HSE06, without phonons or spin–orbit coupling", "program": "dft", "known_error": "We have no test on such magnets, and in our tests on four magnetic dioxides of actinides HSE06 missed the measured gap by 0.3 eV on average."}, "notes": ["Spin–orbit coupling, which is left out, splits a partly filled f shell, and may change this gap markedly.", "Coordinates of k are in the reciprocal axes of the conventional cell.", "The remaining notes are on the crystal's structure and ground state.", "A partly filled 5f shell has several states in r²SCAN, and a calculation can end in one that is up to 0.1 eV per atom above the lowest, with another gap and another ranking of the magnetic orders. An order of the 5f electrons can distort a crystal far more here than it really does: in our tests it strained a cubic one by 3.5%.", "The ground state's moments on neptunium are the spins alone, without the orbital moments that spin–orbit coupling brings. The real moments on neptunium, and their order, may be quite different, or they may vanish.", "r²SCAN puts the filled 5f levels of neptunium too high and the empty ones too low, so the real gap may be much wider than r²SCAN's, as it was by 1.5 to 2 eV in our tests of three dioxides.", "r²SCAN can choose the wrong magnetic order, or give one to a crystal that really has none."], "caution": "The crystal's structure or ground state is in some doubt; see the notes after the results.", "values": {"band_gap_eV": 3.61, "gap_type": "direct", "valence_top_at": "Γ", "conduction_bottom_at": "Γ", "least_direct_gap_eV": 3.61, "band_gap_with_spin_orbit_eV": null, "sizes_of_the_largest_moments_within_atomic_spheres_μB": {"Np": 0.78}}, "structure": {"cell": {"a": 13.431, "b": 9.708, "c": 7.799, "beta": 115.88}, "sites": [["K", "4c", 0.25, 0.25, 0], ["Np", "4e", 0, 0.2303, 0.25], ["N", "4e", 0, 0.527, 0.25], ["N", "8f", 0.1651, 0.0779, 0.5702], ["O", "4e", 0, 0.6517, 0.25], ["O", "8f", 0.0684, 0.4568, 0.3899], ["O", "8f", 0.0962, 0.2312, 0.1553], ["O", "8f", 0.0983, 0.0191, 0.4166], ["O", "8f", 0.1499, 0.2066, 0.5799], ["O", "8f", 0.238, 0.0155, 0.6981]], "relaxed_in": "r²SCAN", "starting_structure": "a calculated one from the Materials Project"}, "ground_state": {"method": "r²SCAN", "program": "dft", "energy_above_hull_meV_per_atom": 0, "band_gap_eV": 1.09, "band_gap_with_spin_orbit_eV": 0.81, "magnetic_order": "ferromagnetic", "kind_of_order_is_decided_in_this_method": false}, "notes_on_the_results": {"notes": ["Both edges belong to the majority spin.", "The conduction bands are as low at the zone-boundary point k = (0.5, 0.5, 0), to within 0.01 eV.", "HSE06 with spin–orbit coupling isn't set up here for magnets. The change that the coupling makes in r²SCAN would leave a gap of 3.33 eV, but what it does to this partly filled shell there needn't hold in HSE06.", "The remaining notes are on the crystal's structure and ground state.", "The crystal's relaxation began in space group R-3c with 32 atoms in the primitive cell, and didn't keep that symmetry.", "The magnetic order is undecided, since the lowest states are too close to rank with confidence."]}, "run_times": {"this_property": ["HSE06 single point with band energies, 2 runs (32 atoms, 18 k-points, bands at 5 k-points, spin-polarised): 8.4 to 8.5 min each on 16 vCPUs (AMD EPYC).", "PBEsol+U single point, 2 runs (32 atoms, 9 k-points, spin-polarised): 21 to 23 s each on 4 vCPUs (AMD EPYC).", "PBEsol+U search for the lowest filling of the orbitals (32 atoms, 9 k-points, spin-polarised, light settings): 2.3 min on 4 vCPUs (AMD EPYC).", "Together these used 4.7 vCPU-hours."]}}